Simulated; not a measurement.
{"step": "Ni(CH3CH(CH3)NC(CH3)NC(CH3)CH3)(iPr-amd)* → Ni(iPr-amd)* + CH3CH(CH3)NC(CH3)NC(CH3)CH3*", "abbreviations": {"iPr-amd": "N,N'-diisopropylacetamidinate, C8H17N2"}, "face": "Ni₂Al₃(10-11)", "about": "Part of a network of reactions for the thermal atomic layer deposition of Ni2Al3 on itself. The slab was cut from the crystal at rev-vdW-DF2's lattice (a = 4.023, c = 4.895 Å), and is 8.5 Å thick, with its lowest 56% of atoms held and Al outermost. In rev-vdW-DF2 it had the lowest surface energy of 27 endings of 9 low-index faces that aren't polar, each in its smallest cell, at chemical potentials midway between those of the film's equilibria with its two neighbouring solids. In rev-vdW-DF2's tests of this slab with Cl, CO and an adatom, a finer k-mesh than the energies' moved an energy of adsorption by up to 0.01 eV (0.9%), a wider cell (where the site was the same) by 0.01 eV (0.9%), and more held layers by 0.04 eV (2.9%), where the percentages are of those energies' mean size.", "method": "Plane-wave PAW DFT in our DFT code. rev-vdW-DF2 made the structures and vibrations, from starts that learned potentials proposed, and r²SCAN+rVV10, optB88-vdW and RPBE are single points on those structures. optB88-vdW is close kin to rev-vdW-DF2, so their agreement shows little, and RPBE has no dispersion, so it binds large fragments too weakly. A star marks what is adsorbed. Each fragment is alone in its cell on a clean face, where a film that grows is crowded and rough. Energies are electronic, with no zero-point energy unless they say so. The slab is Al96Ni48, with its lowest 80 atoms held, in a cell of 1.93 nm² by 27.5 Å, with a dipole correction. Its k-mesh is 2×2 shifted for structures and 3×3 for energies, which are extrapolated from a Gaussian smearing of 0.2 eV. Each energy had a search for lower electronic states. rev-vdW-DF2's also tested for a magnet, and the other methods have spin only where it found one. Wavenumbers are with the slab held still, so by the reduced mass the stretch of a bond to one of its atoms is too low, by up to about half where that atom is much the lighter. Reactants and products are each at their lowest found, and apart, from runs that aren't among those timed here. Atoms count as bonded within 1.22 times the sum of their covalent radii plus 0.1 Å, and hollows of different stacking aren't told apart.", "search": "The learned potential PET-MAD began 32 scans, and refined the lowest, which it also tried at 24 other places. Another learned potential climbed from 32 copies of the lowest tops. DFT tried 3 of the lowest paths, and a lower one may exist. Moves between sites and conformers are taken to be faster than the step. One calculator jumped between all these structures, which is the likely cause of any warning on its trajectory's energy.", "known_errors": ["Against 15 barriers of small molecules on Ru, Rh, Ir and NiAl, derived from measurements (three are those of functionals that match molecular beams, one of them RPBE), the mean absolute error was 0.41 eV (46% of the mean size) in rev-vdW-DF2, 0.50 (55%) in r²SCAN+rVV10, 0.35 (39%) in optB88-vdW and 0.16 (18%) in RPBE. On average rev-vdW-DF2 put the 7 from the gas 0.56 eV (77%) too low, the 5 splittings on the surface 0.29 eV (31%) too low and the 3 recombinations 0.28 eV (22%) too high. In rev-vdW-DF2, 29 differences between them of over 0.2 eV (0.87 on average) were 58% off, and 86% had the right sign. So rev-vdW-DF2 missed our pass mark (0.2 eV and 25%, with differences under 50% off and 85% right in sign). RPBE met it. Trends between faces are barely tested. No measured case had a halogen, a precursor or a large ligand, or was on Mo or a silicide.", "In all 26 whole reactions that were checked against tabulated enthalpies (of metal halides, carbonyls and RuO₄), all four methods put the way from the gaseous precursor to the film too far uphill, by a mean 1.6 to 1.9 eV a molecule (47% to 57% of the mean size). Their spread doesn't show this error, and how it's shared among the steps is unknown.", "A random 162 steps were searched again on PET-MAD alone, about three times as hard and from another seed. In rev-vdW-DF2 its top was over 0.1 eV lower (about 14% of a typical barrier) in 24, and that much higher in 11. Only 10 of the lower ones were converged saddles that lead to the products, and those were at most 0.5 eV lower.", "As a test of the program alone, VASP made r²SCAN+rVV10 single points on the same structures for 1099 steps of smaller fragments without spin. Its barriers differed from our DFT code's by a mean 0.004 eV (0.6% of their mean size), and by at most 0.03."], "outcome": "The top is a saddle that was converged on DFT's forces, with a negative curvature along its mode. DFT relaxations from its two sides gave the structures before and after it. Those could stop at 0.05 eV/Å, so either may be a shelf and no true minimum.", "top_above_the_reactants_eV": {"rev-vdW-DF2": 0.47, "r²SCAN+rVV10": 0.55, "optB88-vdW": 0.51, "RPBE": 0.51, "range": "0.08 eV, 16% of their mean size (0.08 eV without RPBE)"}, "reaction_energy_eV": {"rev-vdW-DF2": -1.33, "r²SCAN+rVV10": -1.32, "optB88-vdW": -1.29, "RPBE": -1.69, "range": "0.40 eV, 28% of their mean size (0.04 eV without RPBE)", "signs": "agree"}, "rates": {"about": "By transition-state theory, at kT/h over the highest in free energy of the top and the two sides, with no tunnelling, diffusion or count of equivalent paths. Where two fragments meet, a constant is per site, and is to be multiplied by both coverages. The adsorbate's atoms vibrate harmonically on a rigid slab, with imaginary modes and those under 50 cm⁻¹ raised to that, which understates the entropy of what is loosely bound.", "°C": [200, 300, 400], "forward": {"rev-vdW-DF2_zero_point_change_to_the_top_eV": -0.01, "rev-vdW-DF2_prefactor_over_the_top_at_300_°C_per_s": "5.3e+12", "log10_rate_constant_per_s": {"rev-vdW-DF2": [7.8, 8.7, 9.3], "r²SCAN+rVV10": [7.0, 8.0, 8.7], "optB88-vdW": [7.4, 8.3, 9.0], "RPBE": [7.4, 8.3, 9.0], "range": [0.8, 0.7, 0.6], "range_without_RPBE": [0.8, 0.7, 0.6]}}, "backward": {"rev-vdW-DF2_zero_point_change_to_the_top_eV": -0.01, "rev-vdW-DF2_prefactor_over_the_top_at_300_°C_per_s": "4.8e+11", "log10_rate_constant_per_s": {"rev-vdW-DF2": [-7.3, -4.0, -1.7], "r²SCAN+rVV10": [-8.1, -4.7, -2.2], "optB88-vdW": [-7.4, -4.0, -1.7], "RPBE": [-11.7, -7.6, -4.7], "range": [4.4, 3.6, 3.0], "range_without_RPBE": [0.8, 0.7, 0.5]}}}, "in_rev-vdW-DF2": {"apart": {"Ni(CH3CH(CH3)NC(CH3)NC(CH3)CH3)(iPr-amd)*": "Ni to 4 Al; C to 1 Al; N to 1 Al; N to 2 Al", "Ni(iPr-amd)*": "Ni to 4 Al; N to 1 Al (×2)", "CH3CH(CH3)NC(CH3)NC(CH3)CH3*": "C to 1 Al; N to 1 Al (×2)"}, "along_the_path": {"before": {"eV_against_the_top_on_the_structures_mesh": -0.01, "parting_Ni1–N11_Å": 2.09, "bonded": "Ni to 4 Al; C to 1 Al; N to 1 Al (×4)"}, "top": {"eV_against_the_top_on_the_structures_mesh": 0.0, "parting_Ni1–N11_Å": 2.31, "bonded": "Ni to 4 Al and 1 Ni; C to 1 Al; N to 1 Al (×4)"}, "after": {"eV_against_the_top_on_the_structures_mesh": -0.29, "parting_Ni1–N11_Å": 3.26, "bonded": "Ni to 4 Al and 1 Ni; C to 1 Al; N to 1 Al (×3)"}}, "at_the_top": {"bonds_to_the_slab_Å": {"Ni1–Al(s)": [2.27, 2.31, 2.5, 2.5], "Ni1–Ni(s)": [2.69], "C6–Al(s)": [2.11], "N11–Al(s)": [2.01], "N17–Al(s)": [2.04], "N33–Al(s)": [2.04], "N44–Al(s)": [2.08]}, "own_bonds_Å": {"C2–C6": 1.52, "C6–C7": 1.54, "C6–N11": 1.54, "N11–C12": 1.38, "C12–C13": 1.51, "C12–N17": 1.33, "N17–C18": 1.49, "C18–C20": 1.52, "C18–C24": 1.53, "C28–C32": 1.5, "C32–N33": 1.33, "N33–C34": 1.49, "C34–C36": 1.53, "C34–C40": 1.54, "Ni1–N44": 2.09, "C32–N44": 1.37, "N44–C45": 1.5, "C45–C47": 1.53, "C45–C51": 1.53}, "bader_charge_e": -3.65, "bader_charges_e": {"Ni1": -1.0, "C2": 0.01, "C6": -0.26, "C7": -0.0, "N11": -1.27, "C12": 0.95, "C13": 0.01, "N17": -1.31, "C18": 0.33, "C20": 0.01, "C24": 0.01, "C28": 0.02, "C32": 0.96, "N33": -1.33, "C34": 0.32, "C36": 0.02, "C40": 0.01, "N44": -1.27, "C45": 0.31, "C47": 0.02, "C51": 0.01}, "work_function_eV": {"clean": 3.88, "with_it": 2.93}, "d_band_centre_of_the_bonded_atoms_when_clean_eV": -2.15, "largest_move_of_a_slab_atom_Å": 0.5, "wavenumbers_cm-1": "17 53 62 66 72 78 86 96 100 110 116 128 138 145 151 158 180 182 183 189 196 207 212 220 223 224 231 245 248 253 270 273 276 288 305 309 313 318 335 386 393 403 413 414 432 442 460 480 504 535 558 567 579 645 691 722 756 789 811 857 866 880 898 899 899 901 910 927 931 932 963 971 986 995 1004 1006 1023 1068 1100 1106 1108 1109 1115 1116 1122 1123 1145 1155 1164 1272 1288 1291 1303 1305 1329 1335 1340 1342 1344 1346 1350 1352 1355 1364 1365 1368 1389 1401 1402 1412 1414 1415 1419 1423 1426 1430 1432 1435 1437 1437 1439 1442 1445 1449 1451 1452 1455 1469 1487 2840 2864 2872 2885 2905 2916 2927 2930 2932 2933 2935 2937 2940 2956 2959 2960 2966 2979 2989 2989 2991 2996 2997 3001 3005 3012 3015 3016 3016 3019 3071 3073 3113", "structure_Å": "Ni1 0.00 0.00 1.34; C2 -0.54 3.13 2.87; H3 -0.42 4.23 2.81; H4 0.37 2.67 2.45; H5 -0.58 2.88 3.95; C6 -1.78 2.70 2.11; C7 -3.00 3.33 2.82; H8 -2.96 4.42 2.71; H9 -3.96 3.00 2.39; H10 -3.04 3.12 3.91; N11 -1.91 1.18 1.92; C12 -2.84 0.63 2.77; C13 -2.48 0.60 4.24; H14 -2.33 -0.44 4.57; H15 -3.24 1.06 4.89; H16 -1.53 1.13 4.38; N17 -4.00 0.16 2.32; C18 -4.98 -0.30 3.35; H19 -4.41 -0.62 4.23; C20 -5.82 -1.50 2.93; H21 -6.53 -1.25 2.13; H22 -5.20 -2.34 2.57; H23 -6.41 -1.85 3.79; C24 -5.88 0.87 3.74; H25 -6.60 0.55 4.52; H26 -6.46 1.22 2.87; H27 -5.31 1.72 4.13; C28 0.83 -2.69 4.30; H29 -0.07 -3.02 4.82; H30 1.54 -3.53 4.27; H31 1.29 -1.90 4.90; C32 0.53 -2.22 2.90; N33 -0.48 -2.74 2.21; C34 -1.38 -3.79 2.75; H35 -1.92 -4.13 1.84; C36 -2.46 -3.21 3.66; H37 -2.07 -2.86 4.62; H38 -2.95 -2.36 3.15; H39 -3.23 -3.97 3.85; C40 -0.73 -5.06 3.31; H41 -0.48 -5.00 4.38; H42 0.19 -5.33 2.76; H43 -1.43 -5.90 3.19; N44 1.34 -1.29 2.30; C45 2.43 -0.57 3.05; H46 2.88 0.04 2.25; C47 1.92 0.44 4.08; H48 1.57 -0.02 5.02; H49 1.09 1.02 3.66; H50 2.73 1.13 4.34; C51 3.56 -1.46 3.58; H52 3.78 -2.28 2.87; H53 3.35 -1.90 4.57; H54 4.47 -0.86 3.67; Ni(s) 0.21 -0.41 -1.31; Al(s) -1.74 0.60 0.00; Al(s) 1.79 -1.39 0.28; Al(s) -0.91 -2.10 0.33; Al(s) 1.07 1.49 -0.06; Al(s) -1.90 3.40 0.13; Al(s) -4.36 0.24 0.32"}}, "doubts": ["Some of these results are doubtful; see the notes after them."], "notes_on_the_results": {"doubts": ["On a rigid slab the saddle has no imaginary mode, so its lowest one is left out of the rates."]}, "run_times": ["a search for a fragment's poses with the learned potential PET-MAD (198 atoms): 4,003 s on 16 vCPUs (Intel Xeon).", "a search for a step's saddles with the learned potential PET-MAD (198 atoms): 4,942 s on 16 vCPUs (Intel Xeon).", "rev-vdW-DF2 search for a saddle and its ends in our DFT code, with the learned potential PET-MAD choosing the steps, 2 runs (198 atoms): 1,006 to 2,421 s each on 16 vCPUs (AMD EPYC).", "rev-vdW-DF2 relaxation of a slab in our DFT code (144 atoms): 128 s on 16 vCPUs (Intel Xeon).", "rev-vdW-DF2 single point on a slab in our DFT code, with a search for lower electronic states, 2 runs (144 atoms): 99 to 707 s each on 16 vCPUs (AMD EPYC, Intel Xeon).", "r²SCAN+rVV10 single point on a slab in our DFT code, with a search for lower electronic states, 2 runs (144 to 198 atoms): 380 to 402 s each on 16 vCPUs (Intel Xeon).", "optB88-vdW single point on a slab in our DFT code, with a search for lower electronic states, 2 runs (144 to 198 atoms): 102 to 181 s each on 16 vCPUs (AMD EPYC).", "RPBE single point on a slab in our DFT code, with a search for lower electronic states, 2 runs (144 to 198 atoms): 76 to 110 s each on 16 vCPUs (AMD EPYC, Intel Xeon).", "searches for saddles and their ends with a learned potential, and not DFT (198 atoms): 36 s on one shared H100.", "a run of our DFT code that needed more memory (198 atoms): 574 s on 16 vCPUs (Intel Xeon).", "rev-vdW-DF2 single point on a slab in our DFT code, with a search for lower electronic states (198 atoms): 277 s on 32 vCPUs (AMD EPYC).", "rev-vdW-DF2 force constants of an adsorbate by finite differences in our DFT code, 9 runs (198 atoms): 1,232 to 3,048 s each on 16 vCPUs (AMD EPYC, Intel Xeon)."]}